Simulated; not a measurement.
{"formula": "Ba6Au2TlI3", "space_group": "C2/m", "property": "Bader charges", "method": {"name": "r²SCAN+rVV10, with Bader's analysis of the density", "program": "our DFT code", "known_error": "In our tests on over 100 crystals, our DFT code's and VASP's mean charges of an element differed by 0.01 e in the median, and by about 0.3 e at most, in perchlorates, where our DFT code's match a calculation with all the electrons."}, "notes": ["A Bader charge is not an oxidation state: in a salt it's usually smaller, and in an alloy it also counts how the atoms share the space.", "Our own script averages the atoms' charges, and gives any maximum of the density on a bond between two like atoms of a non-metal or metalloid to those atoms.", "Electrons between the atoms, as in an electride, count as an atom's unless the density has a maximum there.", "The values leave out spin–orbit coupling."], "values": {"mean_charges_e": {"Ba": 1.25, "Au": -1.6, "Tl": -1.66, "I": -0.87}, "mean_basin_volumes_Å3": {"Ba": 31.9, "Au": 47.0, "Tl": 56.3, "I": 54.2}}, "structure": {"cell": {"a": 22.261, "b": 4.67, "c": 10.419, "beta": 111.36}, "sites": [["Ba", "4i", 0.1635, 0, 0.1021], ["Ba", "4i", 0.1782, 0, 0.5554], ["Ba", "4i", 0.4922, 0, 0.7535], ["Au", "4i", 0.334, 0, 0.6724], ["Tl", "2a", 0, 0, 0], ["I", "2c", 0, 0, 0.5], ["I", "4i", 0.3347, 0, 0.1722]], "relaxed_in": "r²SCAN+rVV10", "starting_structure": "a calculated one from the Alexandria database"}, "ground_state": {"method": "r²SCAN+rVV10", "program": "our DFT code", "energy_above_hull_meV_per_atom": 30, "magnetic_order": "none"}, "run_times": {"this_property": ["Our DFT code, r²SCAN+rVV10 single point with Bader charges (12 atoms, 192 k-points): 47 s on 16 vCPUs (Intel Xeon)."]}}